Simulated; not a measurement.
{"material": "amorphous Sr₀.₉Al₀.₁O₁.₀₅ on InP", "family": "amorphous insulators on silicon, germanium and other cubic channels", "design": {"channel": "InP", "host": "Sr", "guest": "Al", "share": 0.1, "nitrogen": 0}, "what": "one periodic stack of amorphous Sr₀.₉Al₀.₁O₁.₀₅ and InP(001), with two interfaces", "formula": "Al6In48Sr58O79P40", "method": "A stack is periodic, with two abrupt interfaces on InP(001), and has no native oxide, interlayer, hydrogen or fixed charge. Both of the channel's faces end in In. The insulator has just enough extra anions to take the electrons of the faces' cut bonds. The insulator was melted and quenched between the faces by the learned potential PET-MAD, with every mass set to 25 u, under restraints that keep the channel whole, its back bonds free of anions, the anions apart and the film unpolarised. Then r²SCAN relaxed it for up to about eight steps at one k-point, with the channel's inner planes held, and lined up the two sides by the potentials at their atoms. The insulator's edges are medians over 6 cells of the glass alone, which PET-MAD quenched and r²SCAN relaxed. They are from PBE0 with 1/ε∞ of exact exchange, in one snapshot of PET-MAD's zero-point and 300 K vibrations. The channel's edges are HSE06's at r²SCAN's lattice, with the valence edge raised as spin–orbit coupling raises r²SCAN's. The code is our DFT code, but for the channel's lattice and spin–orbit shift and the glass's ε∞, which are VASP's.", "check_against_measurements": {"summary": "This method failed its check, against internal photoemission from one group on 12 channels and photoemission from seven groups on silicon. Between channels, a change in the insulator's conduction edge over the channel's valence edge was 0.68 eV off (root mean square), where 0.5 was allowed and predicting no change gives 0.70. A change of insulator was 0.69 eV off for electrons, against 0.64, and 0.87 for holes, against 0.92. Without silica, both were about twice as far off as predicting no change. Against internal photoemission, the conduction edges of insulators other than silica lay 0.5 eV too low on silicon, on average, and 0.5 eV too high on germanium. Barriers for holes were 0.7 eV too high on average, and Al₂O₃'s and HfO₂'s on silicon 0.9 to 2.3 eV too high. Nine of the alloy channels weren't compared, SiGe among them. The channel's gap, which the barrier for electrons subtracts, is unchecked, as are the density, the permittivity and the bonds.", "properties": {}}, "caveats": ["The potential feels no long-range field, and it sets where the ions near the interface end up, and so the interface's dipole. Melting eight pairs again in r²SCAN moved their mean barriers by up to 0.7 eV, and the standard errors leave that out.", "A stack has a gap if r²SCAN gives it over 0.3 eV at its one k-point. The others are averaged in, and the mean is unsound if they are the majority.", "By our own rule, a cell is partly crystallised if its cations' strongest Bragg peak is over half a perfect crystal's. Glassy ones have 0.15 to 0.4 of it, and some lie between.", "The hybrid's gaps of these glasses can miss those of real films by about 2 eV either way. Silica's is 9.9 eV against a measured 8.9 (Afanas'ev and Stesmans, 2000)."], "this_stack": {"electron_barrier_ev": 1.352, "hole_barrier_ev": 1.83, "r2scan_gap_at_one_k_point_ev": 1.853}, "mean_of_all_stacks": {"electron_barrier_ev": 1.925, "hole_barrier_ev": 1.256, "percent_with_a_gap": 100.0}, "partly_crystallised": false, "strongest_bragg_peak_of_the_cations": 0.276, "mean_atom_of_the_channel_faces": {"bonds_to_insulator_anions": 2.375, "bonds_to_insulator_cations": 0.125, "bonds_along_the_face": 0.0, "share_with_under_four_bonds": 0.0}, "largest_force_left_ev_angstrom": 0.091, "quench_ps": 13.8, "structure_from_learned_potential": {"lattice_angstrom": [[11.81, 0.0, 0.0], [0.0, 11.81, 0.0], [0.0, 0.0, 35.834]], "sites_fractional": [["In", 0.9718, 0.9926, 0.4123], ["In", 0.2966, 0.2793, 0.4106], ["In", 0.9972, 0.4839, 0.4028], ["In", 0.2737, 0.7939, 0.4097], ["In", 0.5138, 0.012, 0.4025], ["In", 0.7677, 0.2522, 0.4303], ["In", 0.517, 0.5118, 0.4045], ["In", 0.7465, 0.7214, 0.4254], ["P", 0.1426, 0.3693, 0.3695], ["P", 0.3796, 0.1342, 0.367], ["P", 0.1182, 0.8815, 0.3715], ["P", 0.3725, 0.6373, 0.3713], ["P", 0.6426, 0.37, 0.3734], ["P", 0.8662, 0.1349, 0.374], ["P", 0.6395, 0.8633, 0.374], ["P", 0.8697, 0.6262, 0.3722], ["In", 0.9993, 0.2462, 0.3307], ["In", 0.2485, 0.0027, 0.329], ["In", 0.998, 0.7489, 0.33], ["In", 0.2552, 0.5066, 0.3287], ["In", 0.5124, 0.261, 0.3291], ["In", 0.752, 0.0004, 0.3314], ["In", 0.5061, 0.7556, 0.3301], ["In", 0.7496, 0.4994, 0.3296], ["P", 0.125, 0.125, 0.2884], ["P", 0.375, 0.375, 0.2884], ["P", 0.125, 0.625, 0.2884], ["P", 0.375, 0.875, 0.2884], ["P", 0.625, 0.125, 0.2884], ["P", 0.875, 0.375, 0.2884], ["P", 0.625, 0.625, 0.2884], ["P", 0.875, 0.875, 0.2884], ["In", 0.0, 0.0, 0.2472], ["In", 0.25, 0.25, 0.2472], ["In", 0.0, 0.5, 0.2472], ["In", 0.25, 0.75, 0.2472], ["In", 0.5, 0.0, 0.2472], ["In", 0.75, 0.25, 0.2472], ["In", 0.5, 0.5, 0.2472], ["In", 0.75, 0.75, 0.2472], ["P", 0.125, 0.375, 0.206], ["P", 0.375, 0.125, 0.206], ["P", 0.125, 0.875, 0.206], ["P", 0.375, 0.625, 0.206], ["P", 0.625, 0.375, 0.206], ["P", 0.875, 0.125, 0.206], ["P", 0.625, 0.875, 0.206], ["P", 0.875, 0.625, 0.206], ["In", 0.0, 0.25, 0.1648], ["In", 0.25, 0.0, 0.1648], ["In", 0.0, 0.75, 0.1648], ["In", 0.25, 0.5, 0.1648], ["In", 0.5, 0.25, 0.1648], ["In", 0.75, 0.0, 0.1648], ["In", 0.5, 0.75, 0.1648], ["In", 0.75, 0.5, 0.1648], ["P", 0.125, 0.125, 0.1236], ["P", 0.375, 0.375, 0.1236], ["P", 0.125, 0.625, 0.1236], ["P", 0.375, 0.875, 0.1236], ["P", 0.625, 0.125, 0.1236], ["P", 0.875, 0.375, 0.1236], ["P", 0.625, 0.625, 0.1236], ["P", 0.875, 0.875, 0.1236], ["In", 0.9944, 0.0042, 0.0831], ["In", 0.2545, 0.2465, 0.0812], ["In", 0.0084, 0.4917, 0.0814], ["In", 0.2578, 0.7414, 0.0826], ["In", 0.4993, 0.9999, 0.0832], ["In", 0.7497, 0.2529, 0.0814], ["In", 0.5059, 0.4968, 0.0807], ["In", 0.7516, 0.7461, 0.0825], ["P", 0.1372, 0.3734, 0.0385], ["P", 0.393, 0.1338, 0.0413], ["P", 0.1202, 0.8682, 0.0461], ["P", 0.385, 0.6211, 0.0385], ["P", 0.6259, 0.3715, 0.0346], ["P", 0.8808, 0.1341, 0.04], ["P", 0.6208, 0.8674, 0.0417], ["P", 0.8708, 0.612, 0.0403], ["In", 0.0216, 0.243, 0.9943], ["In", 0.2543, 0.9987, 0.014], ["In", 0.0233, 0.7197, 0.0072], ["In", 0.278, 0.4873, 0.9925], ["In", 0.5169, 0.2573, 0.9834], ["In", 0.7215, 0.0258, 0.0089], ["In", 0.4794, 0.7676, 0.996], ["In", 0.7798, 0.4629, 0.9947], ["O", 0.0114, 0.2725, 0.8309], ["O", 0.7259, 0.9307, 0.5384], ["Sr", 0.4477, 0.0969, 0.6483], ["O", 0.8578, 0.8746, 0.4361], ["O", 0.5204, 0.2721, 0.6755], ["O", 0.2373, 0.7404, 0.4641], ["Sr", 0.3371, 0.9296, 0.5776], ["Al", 0.0603, 0.4372, 0.5582], ["Sr", 0.866, 0.0957, 0.7288], ["O", 0.0729, 0.5073, 0.8862], ["O", 0.2579, 0.0209, 0.6416], ["O", 0.7845, 0.4194, 0.644], ["O", 0.2046, 0.5025, 0.6836], ["Sr", 0.9904, 0.0037, 0.5229], ["Sr", 0.7727, 0.0004, 0.6062], ["O", 0.8057, 0.4978, 0.8468], ["Sr", 0.9234, 0.2754, 0.6116], ["Sr", 0.205, 0.0003, 0.8606], ["O", 0.5861, 0.094, 0.976], ["Al", 0.0612, 0.8977, 0.7536], ["O", 0.3311, 0.5726, 0.9438], ["O", 0.5942, 0.3041, 0.9301], ["Sr", 0.2574, 0.5778, 0.877], ["O", 0.3002, 0.1337, 0.9162], ["O", 0.3413, 0.8773, 0.9802], ["Sr", 0.3525, 0.3747, 0.6565], ["O", 0.7616, 0.0196, 0.6763], ["O", 0.0012, 0.491, 0.7548], ["Sr", 0.266, 0.0226, 0.4768], ["O", 0.1261, 0.3541, 0.5934], ["Sr", 0.5938, 0.4242, 0.7251], ["O", 0.1049, 0.9432, 0.7988], ["O", 0.9156, 0.8604, 0.7525], ["Sr", 0.967, 0.95, 0.9266], ["Sr", 0.4982, 0.4906, 0.918], ["O", 0.6582, 0.5155, 0.7861], ["Sr", 0.7705, 0.2494, 0.5284], ["O", 0.9486, 0.3555, 0.5368], ["Al", 0.5792, 0.9561, 0.5445], ["O", 0.1581, 0.1145, 0.9817], ["Sr", 0.0234, 0.4838, 0.8198], ["O", 0.4131, 0.504, 0.6101], ["Sr", 0.4483, 0.7539, 0.4768], ["O", 0.9203, 0.3534, 0.4333], ["Sr", 0.1164, 0.149, 0.7849], ["O", 0.0536, 0.5575, 0.4517], ["Sr", 0.6228, 0.4285, 0.6019], ["O", 0.4003, 0.5891, 0.5156], ["O", 0.571, 0.0149, 0.8808], ["Sr", 0.7709, 0.7668, 0.9581], ["Sr", 0.1851, 0.5876, 0.6235], ["O", 0.1989, 0.0193, 0.5394], ["O", 0.2331, 0.8002, 0.8783], ["O", 0.6713, 0.5915, 0.5656], ["O", 0.9744, 0.0705, 0.5887], ["O", 0.0028, 0.0547, 0.8691], ["Sr", 0.4049, 0.2094, 0.7687], ["O", 0.3691, 0.4023, 0.8741], ["Sr", 0.8589, 0.6054, 0.6267], ["Sr", 0.222, 0.4361, 0.7473], ["Sr", 0.4486, 0.4754, 0.8146], ["O", 0.7361, 0.7249, 0.8235], ["Sr", 0.8951, 0.4105, 0.7045], ["O", 0.7903, 0.5531, 0.9443], ["O", 0.853, 0.8091, 0.6117], ["O", 0.123, 0.2998, 0.9433], ["Sr", 0.777, 0.3827, 0.9032], ["O", 0.7008, 0.3559, 0.4737], ["Sr", 0.8508, 0.6629, 0.7675], ["Sr", 0.4686, 0.6725, 0.5754], ["Sr", 0.8761, 0.84, 0.6816], ["O", 0.9489, 0.2288, 0.6784], ["Sr", 0.6684, 0.0795, 0.8261], ["Sr", 0.9125, 0.659, 0.8796], ["Sr", 0.7169, 0.2239, 0.6678], ["Sr", 0.6023, 0.5212, 0.5033], ["O", 0.2591, 0.2245, 0.4637], ["O", 0.8851, 0.3387, 0.9688], ["Al", 0.9235, 0.1589, 0.8448], ["O", 0.8054, 0.9749, 0.9621], ["O", 0.007, 0.8043, 0.5283], ["Sr", 0.1331, 0.1588, 0.6833], ["Sr", 0.0462, 0.8561, 0.5976], ["Sr", 0.1754, 0.6839, 0.5322], ["Sr", 0.4475, 0.2167, 0.8716], ["Sr", 0.2185, 0.7486, 0.9449], ["Sr", 0.7099, 0.1084, 0.9213], ["Sr", 0.0444, 0.2353, 0.4695], ["O", 0.1572, 0.7886, 0.7421], ["O", 0.0789, 0.7563, 0.6555], ["O", 0.2425, 0.5436, 0.8098], ["O", 0.7208, 0.2184, 0.5951], ["Sr", 0.453, 0.9843, 0.9364], ["O", 0.5651, 0.2403, 0.814], ["Sr", 0.7551, 0.3324, 0.8009], ["O", 0.2251, 0.2314, 0.7357], ["O", 0.1655, 0.4743, 0.5251], ["O", 0.1374, 0.6023, 0.9871], ["O", 0.2641, 0.7485, 0.5877], ["Sr", 0.0256, 0.4833, 0.9481], ["Sr", 0.0082, 0.7566, 0.4621], ["O", 0.4062, 0.403, 0.4348], ["Al", 0.6899, 0.5831, 0.8295], ["O", 0.5349, 0.3532, 0.5357], ["Sr", 0.1753, 0.3021, 0.8745], ["Sr", 0.5111, 0.2514, 0.4747], ["O", 0.7518, 0.2925, 0.7344], ["Sr", 0.8081, 0.7424, 0.545], ["O", 0.6166, 0.1259, 0.4328], ["O", 0.0718, 0.0245, 0.4585], ["Sr", 0.2541, 0.5191, 0.4661], ["O", 0.5543, 0.0777, 0.5156], ["O", 0.2817, 0.166, 0.8259], ["O", 0.5614, 0.7851, 0.9452], ["O", 0.0723, 0.0051, 0.7194], ["Sr", 0.5313, 0.1887, 0.5713], ["O", 0.796, 0.2028, 0.8672], ["Sr", 0.2147, 0.8683, 0.6831], ["Sr", 0.184, 0.7426, 0.8086], ["O", 0.5744, 0.5851, 0.8614], ["O", 0.5884, 0.6344, 0.4404], ["Sr", 0.7223, 0.9954, 0.4717], ["O", 0.5418, 0.9923, 0.5923], ["O", 0.0168, 0.5665, 0.58], ["O", 0.8198, 0.8388, 0.8932], ["O", 0.8534, 0.145, 0.4782], ["O", 0.485, 0.8459, 0.5341], ["Sr", 0.8885, 0.4837, 0.4851], ["Sr", 0.3406, 0.406, 0.5562], ["Al", 0.242, 0.2128, 0.9537], ["O", 0.8647, 0.0977, 0.8026], ["O", 0.3937, 0.9112, 0.433], ["O", 0.9961, 0.7641, 0.9517], ["O", 0.865, 0.6375, 0.6962], ["Sr", 0.6226, 0.7987, 0.8763], ["O", 0.9939, 0.6963, 0.8203], ["O", 0.3633, 0.2271, 0.6051], ["Sr", 0.9096, 0.8892, 0.8245], ["Sr", 0.1759, 0.1528, 0.5888], ["Sr", 0.0688, 0.6331, 0.7106], ["O", 0.4212, 0.4003, 0.7533], ["O", 0.3476, 0.3121, 0.9717], ["O", 0.8068, 0.6683, 0.478]]}, "structure_after_r2scan": {"lattice_angstrom": [[11.81, 0.0, 0.0], [0.0, 11.81, 0.0], [0.0, 0.0, 35.834]], "sites_fractional": [["In", 0.9621, 0.9938, 0.4133], ["In", 0.2873, 0.2797, 0.4099], ["In", 0.9867, 0.4779, 0.4055], ["In", 0.261, 0.7891, 0.4097], ["In", 0.5024, 0.006, 0.403], ["In", 0.7556, 0.2452, 0.4311], ["In", 0.5071, 0.5107, 0.4038], ["In", 0.7345, 0.7182, 0.4248], ["P", 0.1344, 0.3713, 0.3696], ["P", 0.3735, 0.1328, 0.3671], ["P", 0.1096, 0.8826, 0.3717], ["P", 0.3661, 0.6376, 0.3704], ["P", 0.6372, 0.3694, 0.3741], ["P", 0.8593, 0.1351, 0.3738], ["P", 0.6335, 0.8616, 0.3745], ["P", 0.8655, 0.6242, 0.3732], ["In", 0.996, 0.2438, 0.3309], ["In", 0.2445, 0.9991, 0.3294], ["In", 0.9954, 0.7459, 0.3304], ["In", 0.2517, 0.5041, 0.3287], ["In", 0.5097, 0.2585, 0.3296], ["In", 0.7496, 0.998, 0.3318], ["In", 0.5028, 0.7529, 0.33], ["In", 0.7471, 0.4967, 0.33], ["P", 0.125, 0.125, 0.2884], ["P", 0.375, 0.375, 0.2884], ["P", 0.125, 0.625, 0.2884], ["P", 0.375, 0.875, 0.2884], ["P", 0.625, 0.125, 0.2884], ["P", 0.875, 0.375, 0.2884], ["P", 0.625, 0.625, 0.2884], ["P", 0.875, 0.875, 0.2884], ["In", 0.0, 0.0, 0.2472], ["In", 0.25, 0.25, 0.2472], ["In", 0.0, 0.5, 0.2472], ["In", 0.25, 0.75, 0.2472], ["In", 0.5, 0.0, 0.2472], ["In", 0.75, 0.25, 0.2472], ["In", 0.5, 0.5, 0.2472], ["In", 0.75, 0.75, 0.2472], ["P", 0.125, 0.375, 0.206], ["P", 0.375, 0.125, 0.206], ["P", 0.125, 0.875, 0.206], ["P", 0.375, 0.625, 0.206], ["P", 0.625, 0.375, 0.206], ["P", 0.875, 0.125, 0.206], ["P", 0.625, 0.875, 0.206], ["P", 0.875, 0.625, 0.206], ["In", 0.0, 0.25, 0.1648], ["In", 0.25, 0.0, 0.1648], ["In", 0.0, 0.75, 0.1648], ["In", 0.25, 0.5, 0.1648], ["In", 0.5, 0.25, 0.1648], ["In", 0.75, 0.0, 0.1648], ["In", 0.5, 0.75, 0.1648], ["In", 0.75, 0.5, 0.1648], ["P", 0.125, 0.125, 0.1236], ["P", 0.375, 0.375, 0.1236], ["P", 0.125, 0.625, 0.1236], ["P", 0.375, 0.875, 0.1236], ["P", 0.625, 0.125, 0.1236], ["P", 0.875, 0.375, 0.1236], ["P", 0.625, 0.625, 0.1236], ["P", 0.875, 0.875, 0.1236], ["In", 0.9935, 0.0046, 0.0832], ["In", 0.2537, 0.247, 0.081], ["In", 0.0069, 0.4933, 0.0811], ["In", 0.2567, 0.7418, 0.0823], ["In", 0.4988, 0.0009, 0.0831], ["In", 0.7497, 0.253, 0.0812], ["In", 0.5053, 0.4978, 0.0806], ["In", 0.7506, 0.7466, 0.0825], ["P", 0.1352, 0.3741, 0.0385], ["P", 0.3925, 0.1344, 0.0411], ["P", 0.1179, 0.8683, 0.0462], ["P", 0.384, 0.6215, 0.0379], ["P", 0.6244, 0.3717, 0.0349], ["P", 0.8794, 0.1329, 0.0396], ["P", 0.6199, 0.8685, 0.0418], ["P", 0.8665, 0.6112, 0.0402], ["In", 0.0196, 0.2427, 0.9947], ["In", 0.2519, 0.9989, 0.0143], ["In", 0.0185, 0.7207, 0.0073], ["In", 0.273, 0.4885, 0.9928], ["In", 0.5152, 0.2572, 0.9843], ["In", 0.7183, 0.0272, 0.0079], ["In", 0.4762, 0.7727, 0.9966], ["In", 0.7765, 0.4618, 0.9939], ["O", 0.9984, 0.2635, 0.8261], ["O", 0.6929, 0.9211, 0.5373], ["Sr", 0.4127, 0.0787, 0.6459], ["O", 0.8498, 0.8744, 0.4372], ["O", 0.4835, 0.2265, 0.6822], ["O", 0.221, 0.7261, 0.4627], ["Sr", 0.3038, 0.9158, 0.5747], ["Al", 0.0331, 0.4237, 0.56], ["Sr", 0.8582, 0.0781, 0.7278], ["O", 0.0554, 0.4952, 0.885], ["O", 0.2215, 0.0096, 0.6375], ["O", 0.7597, 0.4084, 0.6439], ["O", 0.1769, 0.5007, 0.6837], ["Sr", 0.977, 0.9989, 0.5198], ["Sr", 0.7414, 0.991, 0.6052], ["O", 0.7891, 0.4996, 0.8454], ["Sr", 0.8924, 0.2571, 0.6138], ["Sr", 0.1799, 0.9886, 0.861], ["O", 0.5826, 0.0944, 0.9756], ["Al", 0.0475, 0.8936, 0.7531], ["O", 0.3156, 0.5642, 0.9414], ["O", 0.5969, 0.3065, 0.9321], ["Sr", 0.2416, 0.5675, 0.8756], ["O", 0.2953, 0.1313, 0.9174], ["O", 0.3366, 0.8776, 0.9799], ["Sr", 0.3444, 0.3754, 0.6633], ["O", 0.7414, 0.0107, 0.6763], ["O", 0.9777, 0.4885, 0.7542], ["Sr", 0.2597, 0.0287, 0.476], ["O", 0.0844, 0.3464, 0.5988], ["Sr", 0.6046, 0.4768, 0.7222], ["O", 0.0875, 0.9357, 0.7987], ["O", 0.9026, 0.8542, 0.749], ["Sr", 0.9545, 0.9446, 0.9252], ["Sr", 0.4774, 0.4713, 0.9157], ["O", 0.6437, 0.5236, 0.7852], ["Sr", 0.7505, 0.2359, 0.5289], ["O", 0.9232, 0.3439, 0.5376], ["Al", 0.5463, 0.9453, 0.5427], ["O", 0.1586, 0.1184, 0.9834], ["Sr", 0.0065, 0.4758, 0.8188], ["O", 0.4071, 0.4947, 0.6128], ["Sr", 0.4274, 0.7418, 0.4761], ["O", 0.9068, 0.3478, 0.4348], ["Sr", 0.1223, 0.1434, 0.7827], ["O", 0.039, 0.5447, 0.4562], ["Sr", 0.6051, 0.4184, 0.5992], ["O", 0.3804, 0.5753, 0.5168], ["O", 0.5606, 0.015, 0.8792], ["Sr", 0.7638, 0.7655, 0.9585], ["Sr", 0.1534, 0.5764, 0.6235], ["O", 0.1792, 0.0268, 0.5374], ["O", 0.2142, 0.7878, 0.8768], ["O", 0.6539, 0.5826, 0.5637], ["O", 0.9454, 0.0593, 0.5864], ["O", 0.9789, 0.0519, 0.8676], ["Sr", 0.4322, 0.232, 0.7474], ["O", 0.3514, 0.3909, 0.8703], ["Sr", 0.8331, 0.5938, 0.624], ["Sr", 0.2088, 0.4389, 0.7464], ["Sr", 0.4361, 0.465, 0.8111], ["O", 0.7162, 0.7273, 0.8233], ["Sr", 0.878, 0.4013, 0.7033], ["O", 0.7939, 0.5533, 0.9436], ["O", 0.8219, 0.7983, 0.6106], ["O", 0.1194, 0.299, 0.9438], ["Sr", 0.7722, 0.384, 0.9025], ["O", 0.6855, 0.3473, 0.475], ["Sr", 0.8332, 0.6581, 0.7693], ["Sr", 0.4464, 0.6637, 0.5752], ["Sr", 0.8383, 0.8234, 0.6803], ["O", 0.9291, 0.2163, 0.6805], ["Sr", 0.6483, 0.0841, 0.8237], ["Sr", 0.9021, 0.6524, 0.8805], ["Sr", 0.6833, 0.2146, 0.6714], ["Sr", 0.5804, 0.5108, 0.5027], ["O", 0.2491, 0.2334, 0.4639], ["O", 0.8824, 0.338, 0.969], ["Al", 0.9054, 0.1547, 0.8405], ["O", 0.7967, 0.9762, 0.9603], ["O", 0.9888, 0.799, 0.5279], ["Sr", 0.1197, 0.1604, 0.6826], ["Sr", 0.0138, 0.8502, 0.5969], ["Sr", 0.145, 0.6638, 0.5322], ["Sr", 0.4204, 0.2023, 0.8644], ["Sr", 0.2146, 0.7464, 0.9445], ["Sr", 0.7012, 0.1123, 0.9193], ["Sr", 0.0339, 0.2379, 0.4731], ["O", 0.1403, 0.7828, 0.7405], ["O", 0.0417, 0.7452, 0.6547], ["O", 0.2274, 0.536, 0.8078], ["O", 0.6892, 0.2052, 0.5961], ["Sr", 0.447, 0.9891, 0.9368], ["O", 0.5434, 0.2465, 0.8081], ["Sr", 0.7349, 0.3361, 0.7988], ["O", 0.2279, 0.2367, 0.7323], ["O", 0.1463, 0.4496, 0.5285], ["O", 0.1332, 0.6042, 0.9879], ["O", 0.2367, 0.7323, 0.5871], ["Sr", 0.0211, 0.4838, 0.9489], ["Sr", 0.9955, 0.747, 0.4606], ["O", 0.3985, 0.4021, 0.4345], ["Al", 0.6718, 0.5852, 0.8298], ["O", 0.5153, 0.3437, 0.5363], ["Sr", 0.1538, 0.2903, 0.8747], ["Sr", 0.4939, 0.2457, 0.4742], ["O", 0.7182, 0.3089, 0.7322], ["Sr", 0.7855, 0.7377, 0.5428], ["O", 0.6048, 0.1209, 0.4335], ["O", 0.0651, 0.0324, 0.4579], ["Sr", 0.2405, 0.5003, 0.4687], ["O", 0.5175, 0.0667, 0.5143], ["O", 0.2542, 0.1513, 0.831], ["O", 0.5551, 0.7898, 0.9454], ["O", 0.0662, 0.0064, 0.721], ["Sr", 0.5016, 0.1773, 0.5707], ["O", 0.7796, 0.2071, 0.8628], ["Sr", 0.1828, 0.8601, 0.6802], ["Sr", 0.168, 0.7356, 0.8079], ["O", 0.554, 0.5784, 0.86], ["O", 0.5768, 0.6301, 0.441], ["Sr", 0.7057, 0.9857, 0.4712], ["O", 0.5084, 0.98, 0.5907], ["O", 0.9916, 0.5607, 0.5768], ["O", 0.81, 0.8311, 0.8932], ["O", 0.8382, 0.1357, 0.4784], ["O", 0.4534, 0.8335, 0.5333], ["Sr", 0.8655, 0.4775, 0.4866], ["Sr", 0.3242, 0.398, 0.5596], ["Al", 0.2404, 0.2146, 0.9542], ["O", 0.8414, 0.0883, 0.8], ["O", 0.3811, 0.9056, 0.4335], ["O", 0.9907, 0.7629, 0.9516], ["O", 0.8213, 0.6229, 0.6973], ["Sr", 0.6101, 0.7993, 0.8777], ["O", 0.977, 0.691, 0.8197], ["O", 0.3374, 0.2272, 0.6071], ["Sr", 0.8906, 0.8843, 0.8244], ["Sr", 0.1486, 0.1499, 0.5887], ["Sr", 0.0386, 0.6306, 0.7109], ["O", 0.4179, 0.4286, 0.7404], ["O", 0.347, 0.3142, 0.9711], ["O", 0.7948, 0.6658, 0.477]]}, "definitions": "The barrier for holes is the channel's valence edge less the insulator's, and that for electrons is the insulator's conduction edge less the channel's. By our own rule, the glass's valence edge passes over one filled level for every 20 anions, which in oxides usually puts it 0.2 to 0.7 eV under the highest, and with nitrogen can put it further. Its conduction edge passes over up to as many empty levels that are spread over fewer than ten atoms.", "run_times": ["r²SCAN and HSE06 on the channel's crystal in our DFT code (8 atoms): 28 s on 16 vCPUs (AMD EPYC).", "melt, quench and vibrations of the glass with PET-MAD, 6 runs (113 atoms): 2,340 to 8,472 s each on 4 vCPUs (AMD EPYC).", "r²SCAN relaxation of the glass in our DFT code, 6 runs (113 atoms): 171 to 384 s each on 16 vCPUs (AMD EPYC, Intel Xeon).", "levels of the glass in our DFT code, once with HSE06 and twice with dielectric-dependent PBE0, 6 runs (113 atoms): 332 to 645 s each on 16 vCPUs (AMD EPYC, Intel Xeon).", "melt and quench of the insulator on the channel with PET-MAD, 10 runs (231 atoms): 539 to 2,672 s each on 16 vCPUs (AMD EPYC, Intel Xeon).", "r²SCAN relaxation of the stack in our DFT code, 10 runs (231 atoms): 239 to 479 s each on 16 vCPUs (AMD EPYC, Intel Xeon)."]}